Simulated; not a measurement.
{"property": "core-level binding energies and their shifts (XPS)", "surface": "AlN(10-10), with one NH₂ on each top Al and one H on each top N", "species": "ZrCl4 (zirconium tetrachloride), adsorbed whole. Its Zr is bonded to 2 N of the surface. It accepts 4 hydrogen bonds.", "structure_from": "r²SCAN+rVV10 in our DFT code relaxed it, after a search with a learned potential. It's the lowest structure found in which the adsorbate stays whole, and its reactions, which may lead lower, weren't searched for. In that functional it lies at -2.15 eV from the clean slab and the free adsorbate.", "series": ["Core levels after adsorption of the compounds MCl4 on AlN(10-10), with one NH₂ on each top Al and one H on each top N, changing the central atom M", "Core levels after adsorption of ZrCl4 on AlN(10-10), changing how the surface is ended"], "slab": "The slab was cut from the bulk crystal, with 4 bilayers and the same ending on its back. That and the lowest 2 bilayers are held. The best arrangements from annealing with the learned potential PET-MAD-S were at most 0.01 eV lower in DFT. Here its cell has 48 Al, 60 N, 36 H, Zr and 4 Cl in all, on 0.93 nm², which makes 1.08 of the added species per nm².", "definition": "A binding energy is the energy that takes one electron out of that atom's core shell, with the other electrons relaxed and the nuclei held, as in the main line of an X-ray photoelectron spectrum (XPS). It counts from the clean face's vacuum level, with the substrate's own lines held where they are on the clean face, as spectra are aligned in practice. A measured spectrum counts from the sample's Fermi level, and so lies several eV lower, so it's the distances between the lines here, the substrate's included, that compare with one. A shift is this line less the other, so that a positive one is a higher binding energy. Its initial-state part is the change in the depth of the shell's Kohn–Sham level without a hole, and its final-state part is the rest, which is negative where the hole is better screened. Satellites, multiplets and vibrations are left out.", "method": "Plane-wave PAW DFT in VASP 6.6.1, in r²SCAN, HSE06 and PBEsol, all on that one structure, with a cutoff of 450 eV, real-space projectors, Gaussian smearing of 0.05 eV, the Γ point, and the Coulomb kernel cut off across the vacuum. The PAW files are Al_GW, N_GW, H, Zr_sv and Cl_GW. Each energy is the difference of two self-consistent total energies, with and without the hole (ΔSCF). The hole is spherical and has no spin, and the rest of the core is frozen. The runs have no spin. The electron leaves the slab. Our own classical correction turns the thin slab, with a hole in every cell, into a thick solid with one hole. It treats the hole as a charge in a layered dielectric (after Komsa and Pasquarello, Phys. Rev. Lett. 110, 095505, 2013), whose permittivity is the slab's own answer to a field in r²SCAN. With a hole the bands' fillings are held, with few or no empty bands, so VASP's warnings of too few bands and of their order are expected. The energy is minimised until a step gains under 3 meV, or for at most 16 steps (twice, if those still gain over 30), in PBEsol from the ground state's orbitals, and then in each other functional from the last one's. That aims at the state which grows out of the ground state, though where the hole pulls an empty level down, electrons can drift into it. Charges are Bader's, from critic2, and count the hole's own. They're only a rough guide to a shift, since a hole makes its atom's basin swell, and the border between two atoms of one element moves easily. So a species' gain of Bader electrons overstates what the hole draws from the slab, most of all where its atom is bonded to the surface. A bond here is a distance within about 0.4 Å of the sum of two covalent radii.", "scale": "The calculation gives only differences, so each functional is made to match one measured line of each element, which no shift depends on: Zr 3d5/2 at 178.8 eV from the Fermi level in zirconium (as given by the X-Ray Data Booklet), with HSE06 made to match r²SCAN on ZrCl4 gas instead; Cl 2p3/2 at 207.39 eV in HCl gas (as given by Beach, 1985); N 1s at 405.52 eV in NH3 gas (as given by Jana and Herbert, 2023); Al 2p3/2 at 72.7 eV from the Fermi level in aluminium (as given by Preobrajenski et al., 2021), with HSE06 made to match r²SCAN on AlCl3 gas instead. ", "known_errors": "Our lab check was on OH, water and small molecules on oxides, half of them on TiO₂. r²SCAN missed 14 measured shifts between two lines of one element in one sample by 0.30 eV on average, or 11% of their mean size (HSE06 by 0.31 eV and PBEsol by 0.29 eV), and by 1.1 at most, and had the right sign in 14 of the 14 of 0.2 eV or more. It missed 4 distances between lines of unlike elements by 0.34 eV on average, or 0.16% (HSE06 by 0.26 eV and PBEsol by 0.53 eV), and by 0.5 at most. That met our own marks. It had no case like this one, with such a species on this sort of substrate, so these values' errors may be larger. A transition metal's own line in a compound is less sure: r²SCAN missed 6 measured shifts of Ti, Cr, Fe and Co between gases by 0.45 eV on average, or 18% (HSE06 by 0.30 eV). The scale of Zr and Al is set in a metallic crystal, and carries over to other materials less well. On such scales r²SCAN's binding energies of gases were off from measurements by -0.1 to +0.1 eV for Sn, -1.2 to -0.3 eV for Ti, -1.1 to -0.3 eV for Cr, +0.3 to +0.4 eV for Fe and +0.2 to +0.9 eV for Co (at most 0.3%), and no other element was tested. A distance between such a line and another element's has that error too, and shifts between like compounds should be surer. On the molecules by which we chose the PAW files, r²SCAN's shifts differed on average from those of all-electron PySCF, whose whole core relaxes, by 0.05 eV for Zr (2%; 4 molecules; 0.05 eV in the final-state part alone), 0.09 eV for Cl (3%; 7 molecules; 0.03 eV in the final-state part alone), 0.04 eV for N (1%; 8 molecules; 0.02 eV in the final-state part alone) and 0.15 eV for Al (6%; 6 molecules; 0.09 eV in the final-state part alone). In tests on a few insulators and semiconductors, a line moved by 0.03 eV on average and 0.16 at most with the holes twice as far apart, at the same coverage (21 holes, in PBEsol); by 0.03 eV on average and 0.10 at most with a thicker slab (9 holes, in PBEsol); by 0.01 eV on average and 0.08 at most with a finer k-mesh (15 holes, in PBEsol); by 0.03 eV on average and 0.13 at most with a cutoff of 600 eV and exact projectors (9 holes, in r²SCAN). Between our thin slabs of one compound, the distance of the substrate's own lines from each other varies by up to about 0.4 eV (0.7 in SrTiO₃). No shift of a surface species from a free molecule was checked against measurements, and such a one also has the error of the face's vacuum level. The lines are for this coverage, and include the field of the species in the other cells. In three PBEsol tests outside metals, a quarter of the coverage moved a line by 0.14 to 0.37 eV, or 14 to 27% of the species' change to the vacuum level. A line also depends on its structure: bonds 0.02 Å shorter moved one molecule's Hf 4f by 0.22 eV.", "substrate": {"about": "Its own lines are of a hole on one atom near the clean slab's middle, which is only 6 Å under its outermost atoms, moved by their initial-state shifts to the mean of that element's atoms there.", "binding_energy_eV": {"Al 2p3/2": {"r²SCAN": 77.44, "HSE06": 77.36, "PBEsol": 77.21}, "N 1s": {"r²SCAN": 400.87, "HSE06": 400.94, "PBEsol": 400.94}}, "electronic_permittivity_in_the_slab's_middle_in_r²SCAN": 4.1, "change_of_the_vacuum_level_from_the_clean_face's_in_r²SCAN_eV": 2.16}, "lines": [{"line": "Zr 3d5/2", "atom": "Zr1", "which_is": "Zr in ZrCl4, bonded to 4 Cl, and to 2 N of the surface", "atoms_like_it_with_itself": 1, "bond_lengths_ang": {"Cl": [2.38, 2.38, 2.44, 2.46], "surface N": [2.36, 2.37]}, "height_over_the_clean_face's_outermost_heavy_atom_ang": 1.8, "binding_energy_eV": {"r²SCAN": 186.2, "HSE06": 186.2, "PBEsol": 185.73}, "shifts": [{"from": "free ZrCl4's Zr bonded to 4 Cl", "eV": {"r²SCAN": -3.15, "HSE06": -3.15, "PBEsol": -3.22}, "initial-state_part_in_r²SCAN_eV": -1.98, "final-state_part_in_r²SCAN_eV": -1.17}], "in_r²SCAN": {"bader_charge_without_and_with_the_hole_e": [2.44, 2.36], "species'_gain_of_bader_electrons_with_the_hole": 0.32, "correction_for_the_hole's_images_already_included_eV": 4.29}}, {"line": "Cl 2p3/2", "atom": "Cl2", "which_is": "Cl in ZrCl4, bonded to Zr", "atoms_like_it_with_itself": 4, "bond_lengths_ang": {"Zr": [2.38]}, "height_over_the_clean_face's_outermost_heavy_atom_ang": 3.2, "binding_energy_eV": {"r²SCAN": 202.49, "HSE06": 202.49, "PBEsol": 202.5}, "shifts": [{"from": "free ZrCl4's Cl bonded to Zr", "eV": {"r²SCAN": -3.51, "HSE06": -3.54, "PBEsol": -3.51}, "initial-state_part_in_r²SCAN_eV": -2.51, "final-state_part_in_r²SCAN_eV": -1.0}], "in_r²SCAN": {"bader_charge_without_and_with_the_hole_e": [-0.63, 0.08], "species'_gain_of_bader_electrons_with_the_hole": 0.16, "range_of_the_like_atoms'_initial-state_shifts_from_this_one_eV": [-0.01, 0.32], "correction_for_the_hole's_images_already_included_eV": 4.46}}, {"line": "N 1s", "atom": "N3", "which_is": "surface N bonded to 2 H and Al, and to Zr of the species", "atoms_like_it_with_itself": 2, "bond_lengths_ang": {"H": [1.02, 1.02], "Al": [1.88], "species Zr": [2.37]}, "height_over_the_clean_face's_outermost_heavy_atom_ang": 0.1, "binding_energy_eV": {"r²SCAN": 402.62, "HSE06": 402.67, "PBEsol": 402.55}, "shifts": [{"from": "the substrate's own line", "eV": {"r²SCAN": 1.75, "HSE06": 1.73, "PBEsol": 1.61}, "initial-state_part_in_r²SCAN_eV": 0.87, "final-state_part_in_r²SCAN_eV": 0.88}], "in_r²SCAN": {"bader_charge_without_and_with_the_hole_e": [-1.56, -1.42], "correction_for_the_hole's_images_already_included_eV": 4.07}}], "agreement_of_the_functionals": {"shifts_whose_sign_they_agree_on": 3, "shifts_whose_sign_they_disagree_on": 0, "their_mean_span": "0.08 eV, or 3% of the shifts' mean size"}, "clean_face's_top_atoms'_binding_energies_in_r²SCAN_eV": ["N bonded to 2 H and Al, 0.0 Å deep: 401.86", "N bonded to H and 3 Al, 1.8 Å deep: 401.85", "N bonded to 4 Al, 2.7 Å deep: 400.91"], "structure": {"about": "In Å, with z along the outward normal. The atoms with lines are numbered, and the rest of the species and the slab's nearest atoms follow.", "cell_ang": [[10.556, 0.0, 0.0], [-4.685, 8.773, 0.0], [0.0, 0.0, 27.0]], "atoms": ["Zr1 0.00 0.00 0.00", "Cl2 -1.53 -1.13 1.43", "N3 1.36 0.92 -1.71", "Cl 1.28 -2.01 -0.62", "Cl -1.29 2.05 -0.30", "Cl 1.62 0.91 1.48", "H 2.24 0.47 -1.46", "H 1.45 1.85 -1.30", "Al 1.20 1.19 -3.57", "N -1.44 -0.68 -1.74", "H 0.85 -4.33 -1.10", "H 1.34 -5.86 -1.31", "H 2.49 -1.36 -2.66", "H 3.62 1.91 -1.09", "H -0.14 -2.74 -2.66", "H -1.53 4.40 -1.46", "H -2.26 -0.23 -1.34", "H -2.50 1.69 -2.69", "H -1.61 -1.66 -1.56", "H 0.12 3.24 -2.73", "N 0.32 2.85 -3.67", "H -0.60 5.67 -1.13", "N 4.29 2.01 -1.83", "N 2.85 1.39 -4.46", "N 0.13 -0.07 -4.46", "N 0.91 -5.08 -1.78", "N -0.80 4.98 -1.85", "N 2.68 -1.55 -3.65", "H -3.74 -1.85 -1.02", "N -0.07 -3.01 -3.65"]}, "run_times": ["the ground state of a slab in VASP, in PBEsol and then r²SCAN and then HSE06, with its answer to a field (149 atoms): 739 s on 16 vCPUs (AMD EPYC).", "a core hole of a slab in VASP, in PBEsol and then r²SCAN and then HSE06, 3 runs (149 atoms): 648 to 755 s each on 16 vCPUs (AMD EPYC, Intel Xeon)."]}